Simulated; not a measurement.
{"formula": "YAuGa3", "space_group": "I-4m2", "property": "relaxed structure and formation energy", "method": {"name": "r²SCAN", "program": "our DFT code", "known_error": "On alloys and other crystals with few anions or none in our tests, it missed measured formation enthalpies by 0.05 eV per atom and volumes by 1.5% on average. Its competing phases and elements may have used any of our builds. Put on one zero, their energies agreed within 0.13 meV per atom in nine of ten, but about one magnetic run in fifty ended in another state."}, "notes": ["A learned potential took the relaxation's first steps, and DFT finished it. No distortion of lower symmetry was looked for, except any that an order of spins or orbitals brings, so the crystal may be unstable against one.", "The values with spin–orbit coupling rest on a further run, with no atom moved. All the others leave it out. In our tests on six compounds, our DFT code and VASP differed by 0.01 eV per atom on average in the coupling's effect on the formation energy.", "The hull is built from a list of measured and predicted phases of these elements, in the same method. Most of those were relaxed by a learned potential and then loosely by DFT, which in a few left the potential's cell as it was.", "In our tests the cohesive energies of 22 transition metals missed by 0.4 eV per atom on average, and a compound carries its elements' errors in proportion.", "The states at the Fermi level are averaged over about 0.1 eV.", "A label such as Ga1 counts that element's sites, in the structure's order.", "The formation energy is relative to hcp Y (ferromagnetic in r²SCAN, unlike the real metal; the moments lower that metal by about 40 meV per Y atom), fcc Au and α-Ga."], "values": {"formation_energy_eV_per_atom": -0.596, "energy_above_hull_meV_per_atom": 19, "cohesive_energy_eV_per_atom": 3.81, "band_gap_eV": 0.0, "states_at_fermi_level_per_eV_per_atom": 0.18, "unenhanced_sommerfeld_coefficient_mJ_per_K2_per_mol_of_atoms": 0.42, "density_g_per_cm3": 8.71, "volume_Å3_per_atom": 18.88, "magnetic_order": "none", "formation_energy_with_spin_orbit_eV_per_atom": -0.608, "band_gap_with_spin_orbit_eV": 0.0, "states_at_fermi_level_with_spin_orbit_per_eV_per_atom": 0.18, "dimensions_of_bonding": 3, "is_polar": false, "nearest_neighbours_Å": {"Ga–Ga": 2.39, "Au–Ga": 2.58, "Y–Ga": 3.19}, "neighbours": {"Y": "12 Ga (8 at 3.19 and 4 at 3.42 Å) and 4 Au at 3.42 Å", "Au": "8 Ga (4 at 2.58 and 4 at 2.96 Å) and 4 Y at 3.42 Å [distorted cuboctahedron]", "Ga1": "4 Ga at 2.58 Å, 4 Au at 2.96 Å and 4 Y at 3.42 Å [distorted cuboctahedron]", "Ga2": "3 Ga (1 at 2.39 and 2 at 2.58 Å), 2 Au at 2.58 Å and 4 Y at 3.19 Å"}, "lowest_mixture_of_other_formulas": [{"formula": "Y2Au3Ga5", "space_group": "Ibam", "share_of_atoms": 0.526, "formation_energy_eV_per_atom": -0.657, "structure_is_from": "OQMD"}, {"formula": "Y3Ga8", "space_group": "C2/m", "share_of_atoms": 0.347, "formation_energy_eV_per_atom": -0.64, "structure_is_by_analogy": true}, {"formula": "AuGa2", "space_group": "Fm-3m", "share_of_atoms": 0.126, "formation_energy_eV_per_atom": -0.225, "structure_is_from": "the Materials Project"}], "energy_above_that_mixture_meV_per_atom": 1}, "structure": {"cell": {"a": 4.179, "c": 10.807}, "sites": [["Y", "2a", 0, 0, 0], ["Au", "2c", 0, 0.5, 0.25], ["Ga", "2d", 0, 0.5, 0.75], ["Ga", "4e", 0, 0, 0.3893]], "relaxed_in": "r²SCAN", "before_relaxation": {"source": "a guess, made by putting other elements into a known structure and scaling its cell", "space_group": "I-4m2", "cell": {"a": 4.149, "c": 10.921}, "sites": [["Y", "2a", 0, 0, 0], ["Au", "2c", 0, 0.5, 0.25], ["Ga", "2d", 0, 0.5, 0.75], ["Ga", "4e", 0, 0, 0.3864]]}}, "notes_on_the_results": {"notes": ["The crystal lies 19 meV per atom above another structure of this formula, one built by analogy with a form of SmAuGa₃, in space group I4mm. That structure has a formation energy of −0.614 eV per atom and 19.2 Å³ per atom, and is listed with 5 atoms in its primitive cell. On its own mesh of k-points, that structure's gap is zero in r²SCAN.", "No lower state came from starting with parallel spins."]}, "run_times": {"relaxation_and_ground_state": ["The learned potential PET-MAD, first guess at the structure, which DFT may not use (5 atoms): 12 s on 4 vCPUs (AMD EPYC).", "Our DFT code, r²SCAN single point, 5 runs (5 atoms): from 6 s (400 k-points, light settings) to 15 s (864 k-points) on 4 vCPUs (Intel Xeon), summing to 53 s.", "Our DFT code, r²SCAN relaxation, 2 runs (5 atoms, 5 steps): 18 s (400 k-points) and 25 s (864 k-points) on 4 vCPUs (Intel Xeon).", "Our DFT code, r²SCAN single point with band energies (5 atoms, 512 k-points, bands at 187 k-points): 21 s on 4 vCPUs (Intel Xeon).", "Our DFT code, r²SCAN single point with density of states (5 atoms, 243 k-points, 1,944-point k-mesh for the density of states): 11 s on 4 vCPUs (Intel Xeon).", "Our DFT code, r²SCAN+SOC single point with density of states (5 atoms, 243 k-points, 1,944-point k-mesh for the density of states): 14 s on 16 vCPUs (Intel Xeon).", "Together these used 13 vCPU-minutes."]}}